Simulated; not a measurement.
{"formula": "Sr2YbAmO6", "space_group": "P2_1/c", "property": "relaxed structure and formation energy", "method": {"name": "r²SCAN", "program": "dft", "known_error": "On compounds of Pa to Cm in our tests, with or without rVV10, it missed over 50 measured formation enthalpies by 0.07 to 0.08 eV per atom and 147 volumes by 2.2% on average. Its competing phases and elements may have used any of our builds. Put on one zero, their energies agreed within 0.13 meV per atom in nine of ten, but about one magnetic run in fifty ended in another state."}, "notes": ["DFT took every step of the relaxation. No distortion of lower symmetry was looked for, except any that an order of spins or orbitals brings, so the crystal may be unstable against one.", "The hull is built from a list of measured and predicted phases of these elements, in the same method. Most of those were relaxed by a learned potential and then loosely by DFT, which in a few left the potential's cell as it was.", "In our tests the cohesive energies of Th to Cm missed by up to 1 eV per atom.", "The density takes Am's mass number as 243.", "A label such as O1 counts that element's sites, in the structure's order.", "Our list of phases has no other structure of this formula, so none was compared.", "Nearly all the compounds of Am from which the hull is built are copies of like elements' compounds, so a missing competing phase is likelier than usual.", "r²SCAN binds trivalent Yb too weakly, by about 0.6 eV for each Yb atom beyond its usual error, and divalent YbCl₂ by 0.4, in our tests against measurement. It also puts Yb's filled 4f levels too high, which narrows the gap of a compound of divalent Yb or closes it.", "A partly filled 5f shell has several states in r²SCAN, and a calculation can end in one that is up to 0.1 eV per atom above the lowest, with another gap and another ranking of the magnetic orders. In our tests against measurement, r²SCAN bound trivalent americium too weakly, by about 0.8 eV for each Am atom, and tetravalent by 0.4. So it can make americium divalent where it really isn't.", "The moments on americium are the spins alone, without the orbital moment. In trivalent americium, the usual kind, the orbital moment cancels the spin, so americium may really have no moment.", "Americium has no stable isotope, so this crystal is radioactive.", "Its gap is called direct or indirect in the zone of the magnetic cell, which is twice as large as the crystal's primitive cell and folds its bands. r²SCAN puts the filled 5f levels of americium too high and the empty ones too low, so the real gap may be much wider than r²SCAN's, as it was by 1.5 to 2 eV in our tests of three dioxides.", "r²SCAN can choose the wrong magnetic order, or give one to a crystal that really has none."], "structure": {"cell": {"a": 5.901, "b": 5.994, "c": 10.253, "beta": 125.21}, "sites": [["Sr", "4e", 0.239, 0.0417, 0.7495], ["Yb", "2a", 0, 0, 0], ["Am", "2d", 0.5, 0, 0.5], ["O", "4e", 0.1652, 0.2034, 0.4524], ["O", "4e", 0.2461, 0.7124, 0.4484], ["O", "4e", 0.3476, 0.0332, 0.2551]], "relaxed_in": "r²SCAN", "before_relaxation": {"source": "a guess, made by putting other elements into another crystal's structure, with its cell estimated from like compounds, by learned potentials and a fit to DFT's volumes", "space_group": "P2_1/c", "cell": {"a": 5.897, "b": 6.046, "c": 10.26, "beta": 124.9}, "sites": [["Sr", "4e", 0.2372, 0.0444, 0.7489], ["Yb", "2a", 0, 0, 0], ["Am", "2d", 0.5, 0, 0.5], ["O", "4e", 0.1617, 0.201, 0.4516], ["O", "4e", 0.2467, 0.7122, 0.4469], ["O", "4e", 0.3504, 0.0351, 0.255]]}}, "values": {"formation_energy_eV_per_atom": -3.104, "energy_above_hull_meV_per_atom": 0, "cohesive_energy_eV_per_atom": 5.6, "band_gap_eV": 0.78, "gap_is_direct": false, "least_direct_gap_eV": 0.81, "density_g_per_cm3": 7.7, "volume_Å3_per_atom": 14.82, "magnetic_order": "antiferromagnetic", "kind_of_order_is_decided_in_this_method": true, "net_moment_μB_per_formula_unit": 0.0, "dimensions_of_bonding": 3, "is_polar": false, "nearest_neighbours_Å": {"Am–O": 2.13, "Yb–O": 2.21, "Sr–O": 2.51}, "neighbours": {"Sr": "8 O at 2.51 to 3.00 Å [2 more O at 3.46 to 3.50 Å]", "Yb": "6 O at 2.21 Å [YbO₆ octahedron]", "Am": "6 O (4 at 2.13 and 2 at 2.14 Å) [AmO₆ octahedron]", "O1": "1 Am at 2.13 Å, 1 Yb at 2.21 Å and 3 Sr (1 at 2.54, 1 at 2.81 and 1 at 2.98 Å)", "O2": "1 Am at 2.14 Å, 1 Yb at 2.21 Å and 3 Sr (1 at 2.53, 1 at 2.79 and 1 at 3.00 Å)", "O3": "1 Am at 2.13 Å, 1 Yb at 2.21 Å and 2 Sr at 2.51 and 2.62 Å"}, "shortest_distances_of_other_pairs_Å": {"Sr–Yb": 3.45, "Sr–Am": 3.46}, "lowest_mixture_of_other_formulas": [{"formula": "Sr4Am2O9", "space_group": "P2_1/c", "share_of_atoms": 0.75, "formation_energy_eV_per_atom": -2.936, "structure_is_by_analogy": true}, {"formula": "Yb2O3", "space_group": "Ia-3", "share_of_atoms": 0.25, "formation_energy_eV_per_atom": -3.469, "structure_is_from": "the Materials Project"}], "energy_above_that_mixture_meV_per_atom": -34}, "notes_on_the_results": {"notes": ["Through its 8 O, Sr shares faces with 1 Yb and 1 Am, edges with 4 Sr, 2 Yb and 2 Am, and corners with 6 Sr, 1 Yb and 1 Am. Through its 6 O, Yb shares faces with 2 Sr, edges with 4 Sr, and corners with 2 Sr and 6 Am. Through its 6 O, Am shares faces with 2 Sr, edges with 4 Sr, and corners with 2 Sr and 6 Yb.", "The formation energy is relative to fcc Sr (ferromagnetic in r²SCAN, unlike the real metal; the moments lower that metal by about 8 meV per Sr atom), fcc Yb, distorted double hcp Am (antiferromagnetic in r²SCAN, unlike the real metal) and O₂ molecules.", "The relaxed crystal is itself among the listed phases, one built by analogy with a form of Sr₂CaUO₆.", "A further run with spin–orbit coupling didn't finish."]}, "run_times": {"relaxation_and_ground_state": ["r²SCAN single point, 3 runs (20 atoms, 36 k-points, spin-polarised): from 1.7 min (light settings) to 8.9 min on 4 vCPUs (Intel Xeon), summing to 18 min.", "r²SCAN single point, 25 runs (spin-polarised): from 54 s (20 atoms, 54 k-points, light settings) to 16 min (40 atoms, 24 k-points, light settings) on 16 vCPUs (Intel Xeon), summing to 2.3 h.", "r²SCAN relaxation, with its SCF unconverged, 3 runs (spin-polarised): from 2.1 min (20 atoms, 72 k-points) to 5.3 min (20 atoms, 150 k-points) on 16 vCPUs (Intel Xeon), summing to 12 min.", "r²SCAN relaxation (20 atoms, 72 k-points, spin-polarised, 8 steps): 17 min on 16 vCPUs (Intel Xeon).", "r²SCAN relaxation, 2 runs (spin-polarised, 5 steps): 8.9 min (40 atoms, 32 k-points) and 16 min (20 atoms, 150 k-points) on 32 vCPUs (Intel Xeon).", "r²SCAN single point with band energies, 3 runs (40 atoms, spin-polarised): from 22 min (75 k-points, bands at 89 k-points) to 35 min (75 k-points, bands at 26 k-points) on 16 vCPUs (Intel Xeon), summing to 81 min.", "r²SCAN single point with band energies, with its SCF unconverged (40 atoms, 3×3×3 k-mesh, bands at 11 k-points, spin-polarised): 11 min on 16 vCPUs (Intel Xeon).", "r²SCAN+SOC single point with band energies, with its SCF unconverged (40 atoms, 3×3×3 k-mesh, bands at 11 k-points): 2.1 h on 16 vCPUs (Intel Xeon).", "r²SCAN+SOC single point with band energies, unfinished (40 atoms, 3×3×3 k-mesh, bands at 11 k-points): 5.0 h on 16 vCPUs (Intel Xeon).", "Together these used 196 vCPU-hours."]}}